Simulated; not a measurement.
{"formula": "Dy2O2(SO4)", "space_group": "C2/c", "property": "band gap under pressure", "method": {"name": "r²SCAN, from cells of slightly less and more volume with the shape and atoms relaxed, at 0 K", "program": "our DFT code", "known_error": "In our tests of r²SCAN on nine mostly stiff crystals without moments, the gap's dE/d ln V was on average 1.0 eV from the measured one and its dE/dP 7 meV per GPa, though a soft crystal's error per GPa can be many times that; none of those tests used our PAW files with 4f in the core."}, "notes": ["With 4f held in the core, the band edges are those of the other electrons, and the real crystal may have a 4f level between them.", "The remaining notes are on the crystal's structure and ground state.", "Dy is calculated as trivalent, with its 4f electrons held in the core, so their moment and levels are left out. Its PAW file is pslibrary's, regenerated with an added f projector that was set by agreement with VASP.", "The gap in r²SCAN is usually too narrow, but the 4f levels that are left out, above all Pr's and Tb's, can really lie inside a wide gap, and make the real one narrower still."], "structure": {"cell": {"a": 13.353, "b": 4.142, "c": 7.99, "beta": 107.94}, "sites": [["Dy", "8f", 0.1713, 0.0094, 0.0846], ["S", "4e", 0, 0.4449, 0.25], ["O", "8f", 0.0004, 0.2321, 0.4002], ["O", "8f", 0.0951, 0.3545, 0.7982], ["O", "8f", 0.2452, 0.481, 0.6229]], "relaxed_in": "r²SCAN", "starting_structure": "a calculated one from the Open Quantum Materials Database"}, "values": {"gap_slope_with_pressure_meV_per_GPa": 19.6, "gap_slope_with_log_volume_eV": -2.69, "least_direct_gap_slope_with_log_volume_eV": -2.22, "hydrostatic_bulk_modulus_GPa": 137}, "ground_state": {"method": "r²SCAN", "program": "our DFT code", "energy_above_hull_meV_per_atom": 0, "band_gap_eV": 6.02, "magnetic_order_without_4f_moments": "none"}, "notes_on_the_results": {"notes": ["With 2% less and more volume (steps of 0.02 in ln V), and the shape and atoms relaxed, the pressure changes by +2.88 and −2.61 GPa, which is a bulk modulus of 137 GPa. Each 1% of volume changes a by 0.37%, b by 0.27% and c by 0.37%, and the angles too.", "The r²SCAN gap changes by +53 meV when squeezed and by −55 meV when stretched, so dE/d ln V is −2.69 eV and dE/dP is 19.6 meV per GPa.", "The least direct gap changes by +44 meV when squeezed and by −45 meV when stretched, so its dE/d ln V is −2.22 eV and its dE/dP is 16.2 meV per GPa."]}, "run_times": {"this_property": ["Our DFT code, r²SCAN relaxation in a fixed cell, 7 runs (18 atoms, 200 k-points): from 11 s (2 steps) to 27 s (5 steps) on 16 vCPUs (AMD EPYC), summing to 2.0 min.", "Our DFT code, r²SCAN single point with band energies, 3 runs (18 atoms, 60 k-points, bands at 63 k-points): 7 to 10 s each on 16 vCPUs (AMD EPYC), summing to 25 s.", "Together these used 39 vCPU-minutes."]}}